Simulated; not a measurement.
{"title": "Selective deposition: Mo(CO)₆ [hexacarbonylmolybdenum] on a layer of the inhibitor triazole [1,2,4-triazole] on amorphous Al₂O₃ with 7.2 OH per nm²", "layer": {"each_molecule_binds_by": "triazole + OH* → C₂H₂N₃* + H₂O", "molecules_in_the_full_cell": 3, "molecules_per_nm2": 2.7, "note": "The layer is taken as given here, whether or not it would form and last at a process's temperature. Its groups differ in their H atoms, and by their shortest bonds the cell has 2 C₂H₂N₃ and 1 C₂H₃N₃."}, "notation": "A star marks what is bound to the surface, and an inhibitor's group is written as its formula in square brackets.", "series": [{"series": "Selective deposition: Mo(CO)₆ [hexacarbonylmolybdenum] on a layer of triazole [1,2,4-triazole] on each surface", "what_changes": "the surface"}, {"series": "Selective deposition: each precursor on a layer of triazole [1,2,4-triazole] on amorphous Al₂O₃ with 7.2 OH per nm²", "what_changes": "the precursor"}, {"series": "Selective deposition: Mo(CO)₆ [hexacarbonylmolybdenum] on a layer of each inhibitor on amorphous Al₂O₃ with 7.2 OH per nm²", "what_changes": "the inhibitor"}], "method": {"slab": "The slab was cut from a glass that the learned potential PET-MAD-S 1.6 quenched from the melt, and that r²SCAN+rVV10 relaxed to zero stress. Its lower part is held, and carries three split water molecules. That potential placed the water, and annealed the slab, and r²SCAN+rVV10 then chose among several forms. Learned potentials proposed the layer's packing. For this record DFT relaxed all but the 52 held atoms of the slab's 126 (Al₃₆C₆H₁₇N₉O₅₈), in a periodic cell of 10.36 by 10.70 Å at 90° (1.11 nm²) that is 30 Å high. Those atoms and that height are the full layer's.", "dft": "Plane-wave PAW DFT, with a cutoff of 540 eV (around which the plane waves fade out), the Γ point alone, Gaussian smearing of 0.01 eV and a dipole correction. Each gas is one molecule in a box, at the same cutoff. Structures were converged on r²SCAN+rVV10's own forces, to 0.05 eV/Å, or at worst 0.1, unless a doubt says otherwise, by our optimiser, in which a learned potential only chooses the next point. Each energy is then a single point with a search for lower electronic states, magnetic ones included. The values in HSE06-D3(BJ), optB88-vdW, rev-vdW-DF2 and ωB97M-V are such single points on r²SCAN+rVV10's structures, and not those methods' own minima or saddles.", "search": "The structures were proposed by the potential PET-MAD (PET-MAD-S 1.6, learned from r²SCAN without spin), with D3(BJ) added. For binding, the whole precursor was dropped on the layer from up to 32 starts, and the lowest were briefly annealed with the layer. A reaction's own start counts as bound too, unless the potential's way in to it has a hump that would hinder it. A lower start behind such a hump is noted, or listed as a reaction if it binds by over 1.8 eV. Each search's energies count from the lowest, in DFT, of a few forms of the layer alone, among them any lower one that it had itself made. These reactions were searched, unless a note says otherwise: up to three sorts with the face itself, at the roomiest places that the layer leaves, and the likeliest of a few sorts of attack on the inhibitor. For each, the precursor was lowered into the layer from up to 32 starts, held with its bonds half made, and annealed. The lowest structures were climbed to saddles, or scanned along those bonds. Where the top was low, the precursor was also drawn back out by stages, to look for a higher point on its way in. DFT then converged the best path's top and its products, but didn't follow the path between them. A saddle has a negative curvature in DFT along the reacting bonds, and may have soft unstable motions besides. Where none was reached, the top is a structure that springs held, without the springs' energy, which can lie above or below the true saddle. Where the way in has a top too, the values are for the one whose free energy at 500 K is estimated to be higher, and each rate takes whichever is higher by its own method and temperature. A second learned potential also annealed some of the best structures, and its structure is used where DFT found that clearly lower. A lower pose or path, or another reaction altogether, may exist.", "states": "All of these are r²SCAN+rVV10's, unless a key names another method. An atom's number is its place in the cell, and a bonded neighbour is any atom within about 1.3 times the sum of the covalent radii, which at a saddle can be a mere contact. Energies count from the surface before the step, with any arriving gas far away. A slab's gap and edges are those of the whole thin slab at its k-points, surface states and underside included, so they aren't the material's own. The dipole is the whole cell's, and is positive where its positive end is on top. The room above a site is the mean distance to the inhibitors' nearest heavy atom from points 1.5, 3 and 4.5 Å above it, each counted up to 6 Å. Positions are those of the precursor and the atoms that hold it, with the vacuum along +z.", "rates": "Rates are by transition-state theory, from each named method's energies on r²SCAN+rVV10's structures, with a value for each temperature. The spread is the range of the methods' logarithms. rev-vdW-DF2 and optB88-vdW are close kin, so their agreement shows little. Gases are ideal, with their translation, rigid rotation, symmetry number and spin. Calculated vibrations are r²SCAN+rVV10's harmonic ones, of the whole molecule and of the surface's light atoms that it engages. A small imaginary one counts as real, and any under 50 cm⁻¹ is raised to that. Estimated vibrations come from a rule of ours, which turns a gas's rigid motions into soft vibrations and is fitted to calculated ones, so their prefactors are only typical ones. On 919 calculated states, most of them outside that fit, it misses the free energy's thermal part by 12% on average (about 13-fold in a rate at 280 °C), and by far more with bulky ligands, so it's shifted to match a like calculated state where there is one. For a bulky precursor that is bonded or reacting on an insulator's layer, that shift instead comes from fits of ours to how tightly its structure is held, made on about 4,000 calculated states. With each face left out in turn, they miss those states' thermal part by 5% on average (about threefold in a rate at 250 °C). They're less sure in the most crowded states, and at a top that is no saddle. Every site is taken to cover 0.2 nm², to match the calculated one, to ignore its neighbours and to trap each molecule that strikes it while it's empty. Desorption follows from that by detailed balance. “At once” marks a constant over kT/h, about 10¹³ s⁻¹, where this theory fails and no spread is given. A reaction's rate is how fast an unreacted site is converted for good, if that were its only reaction. A product can fall back until its by-product leaves, or until a further step uses it up, which is assumed to take a second. Only the time that a site spends unreacted is counted, so a rate can exceed that step's. The rate includes the wait for a molecule, so it can't exceed the collisions, and methods that all reach that limit may still differ on the barrier. Tunnelling, other conformers and a weakly bound molecule's free gliding are left out, so the spread isn't the whole error. These are single steps on an ideal face, and not rates of growth."}, "known_errors": ["This method's transition states missed our check against measurements: r²SCAN+rVV10 put 18 of 19, mostly of small molecules on silicon and metals, lower against the gas than experiments do, and was off by 0.38 eV on average (76% of their mean size, or 3.7 decades in a rate at 250 °C), and rev-vdW-DF2 by 0.30 eV (59%). A second check judged r²SCAN+rVV10's mean errors by pass marks that we fixed beforehand. Its measurements are mostly of small molecules, and its desorptions mostly of weakly bound ones, near 200 K. The 55 free-energy barriers to desorption from metals were 22% off, mostly too high, which passes, but is no better than guessing one value for all (rev-vdW-DF2 was 30% off, mostly too low, and misses). Without Au and Ag r²SCAN+rVV10's error is 32%, which would miss. The 31 on bare oxides and graphite were 18% off, which passes (rev-vdW-DF2 was 29% off, and misses). The 20 prefactors of desorption were 1.5 decades off, mostly too high, which only just passes, but is no better than guessing one value for all. The 16 free-energy barriers to a first reaction on metals were 26% off, mostly too low, which misses (rev-vdW-DF2 was 26% off, mostly too low, and misses). The 14 free-energy barriers to a layer's decomposition on metals were 51% off, mostly too high, which misses, and is no better than guessing one value for all (rev-vdW-DF2 was 50% off, and misses). The worst was four times too high, in a perfect layer that left its fragments no free site, and 3 more layers gave no value. The 10 chances that a precursor reacts at a collision were 4.2 decades off, too high in 8, which misses, and is no better than guessing one value for all (rev-vdW-DF2 was 4.0 decades off, too high in 8, and misses). About half of those references are our estimates from the dose that saturates a face, whereas the calculation is for its best site. The 12 chances that H₂ or CH₄ reacts at a collision with a metal were 1.6 decades off, too high in 12, which passes (rev-vdW-DF2 was 1.0 decades off, too high in 10, and passes). The 43 full layers' densities were 27% off, which misses. On metals the outcome was right for 42 of 43 molecules that react on heating, and 18 of 27 that leave whole, which misses. Another 5 of its slowest cases hadn't ended. No rate was checked for a precursor of Mo, Ru or Hf, on a native oxide, or for any precursor on a layer.", "The layer is one packing in a small periodic cell, on an ideal slab, and a missing molecule repeats in every cell. A real layer has a range of gaps, and boundaries and dirt, and can spread aside to make room. A co-reactant can also change it, as by hydrolysing a silane's remaining ligands. So these numbers don't say whether a real film grows. No barrier in a layer has been checked against a measurement.", "Forty cases on layers were searched again, from another seed and with twice the effort. In r²SCAN+rVV10, 76 bound states moved by 0.06 eV on average (5% of the binding), and three were lower by 0.2 to 0.9 eV. 126 reactions' tops moved by 0.15 eV (13% of their mean distance from the gas's level): 12 were lower by 0.2 to 1.3 eV, and 14 higher by 0.2 to 1.0. So the fastest rate at 250 °C moved over a hundredfold on 17 of 75 faces. Both searches share their potentials and their rules for sites, and can miss the same path.", "Outside the rates, energies are electronic ones, extrapolated to no smearing, with no zero-point, thermal or entropy terms and no spin–orbit coupling. They hold for this slab and coverage, and the slab's size wasn't varied for this case.", "These are calculated steps on ideal slabs, and no forecast of whether or where a film grows, even where the methods agree. A rule that we built on such steps called 22 of 50 published cases of selective deposition rightly (44%), where always saying “no selectivity” gets 25.", "The Al₂O₃ slab isn't in its lowest form. The values here count from the slab as it was prepared, unless they say otherwise."], "doubts": ["This is one patch of 1.1 nm² of one glass, whose sites differ from each other and from other patches'."], "on_the_full_layer": {"the_layer_alone": {"room_above_the_roomiest_site_Å": 4.7, "gap_eV": {"r²SCAN+rVV10": 4.42, "HSE06-D3(BJ)": 5.19}, "band_edges_from_the_vacuum_eV": {"r²SCAN+rVV10": {"highest_filled": -7.1, "lowest_empty": -2.68}, "HSE06-D3(BJ)": {"highest_filled": -7.64, "lowest_empty": -2.45}}, "dipole_e_Å": -0.59}, "binding": {"value": {"quantity": "adsorption energy of the whole precursor, which is negative where it binds", "eV": {"r²SCAN+rVV10": -0.79, "HSE06-D3(BJ)": -0.85, "optB88-vdW": -0.95, "rev-vdW-DF2": -0.64, "ωB97M-V": -0.87}, "agreement": "The slab's 5 methods with dispersion agree on the sign, and span 0.31 eV, or 39% of r²SCAN+rVV10's value."}, "held_by": "hydrogen bonding of its O to the face's H", "shortest_distances_Å": {"its O to the face's H": 2.26}, "height_of_its_Mo_above_the_undisturbed_layer's_highest_heavy_atom_Å": 0.9, "bader_charge_of_the_bound_molecule_e": -0.02}, "reactions": [{"sort": "loss of its CO to the gas", "equation": "Mo(CO)₆ → Mo(CO)₅* + CO", "outcome": "DFT converged a saddle, which in the learned potential leads from the whole precursor to the products. On the way in between the inhibitors, the potential found no hump that lay above both its own top of the reaction and a level 1.1 eV under the gas.", "values": [{"quantity": "energy of the saddle, from the layer and the gas apart", "eV": {"r²SCAN+rVV10": 0.75, "HSE06-D3(BJ)": 0.75, "optB88-vdW": 0.51, "rev-vdW-DF2": 0.9, "ωB97M-V": 0.73}, "agreement": "The slab's 5 methods with dispersion agree on the sign, and span 0.39 eV, or 52% of r²SCAN+rVV10's value."}, {"quantity": "barrier, from the bound precursor to the saddle", "eV": {"r²SCAN+rVV10": 1.54, "HSE06-D3(BJ)": 1.6, "optB88-vdW": 1.46, "rev-vdW-DF2": 1.54, "ωB97M-V": 1.6}, "agreement": "The slab's 5 methods with dispersion span 0.14 eV, or 9% of r²SCAN+rVV10's value."}, {"quantity": "reaction energy with all the products on the surface, from the layer and the gas apart", "eV": {"r²SCAN+rVV10": 0.28, "HSE06-D3(BJ)": 0.25, "optB88-vdW": 0.09, "rev-vdW-DF2": 0.51, "ωB97M-V": 0.11}, "agreement": "The slab's 5 methods with dispersion agree on the sign, and span 0.42 eV, or 150% of r²SCAN+rVV10's value."}, {"quantity": "reaction energy with its last product in the gas, from the layer and the gas apart", "eV": {"r²SCAN+rVV10": 0.6, "HSE06-D3(BJ)": 0.53, "optB88-vdW": 0.44, "rev-vdW-DF2": 0.77, "ωB97M-V": 0.42}, "agreement": "The slab's 5 methods with dispersion agree on the sign, and span 0.35 eV, or 58% of r²SCAN+rVV10's value."}], "states": [{"state": "the reaction's top", "energy_eV": 0.75, "lengths_Å": {"Mo127–O101": 2.75, "Mo127–C128": 2.74}, "height_of_its_Mo_above_the_undisturbed_layer's_highest_heavy_atom_Å": 0.0, "bonded_neighbours_Å": {"O101": "H102 0.97, Al84 1.78", "Mo127": "C138 1.95, C132 2.04, C136 2.05, C134 2.05, C130 2.05", "C128": "O129 1.13"}, "bader_charges_e": {"O101": -1.4, "Mo127": 1.45, "C128": 1.09}, "gap_eV": {"r²SCAN+rVV10": 2.46, "HSE06-D3(BJ)": 3.16}, "dipole_e_Å": -0.81}, {"state": "the products on the surface", "energy_eV": 0.28, "lengths_Å": {"Mo127–O101": 2.33, "Mo127–C128": 3.99}, "height_of_its_Mo_above_the_undisturbed_layer's_highest_heavy_atom_Å": -0.4, "bonded_neighbours_Å": {"O101": "H102 0.97, Al84 1.79, Mo127 2.33", "Mo127": "C138 1.97, C136 2.04, C134 2.04, C132 2.05, C130 2.05, O101 2.33", "C128": "O129 1.13"}, "bader_charges_e": {"O101": -1.41, "Mo127": 1.45, "C128": 1.21}, "gap_eV": {"r²SCAN+rVV10": 2.62, "HSE06-D3(BJ)": 3.38}, "dipole_e_Å": -0.99}, {"state": "the surface without what leaves", "energy_eV": 0.6, "lengths_Å": {"Mo127–O101": 2.35}, "height_of_its_Mo_above_the_undisturbed_layer's_highest_heavy_atom_Å": -0.4, "bonded_neighbours_Å": {"O101": "H102 0.96, Al84 1.81, Mo127 2.35", "Mo127": "C138 1.97, C134 2.04, C136 2.04, C130 2.04, C132 2.05, O101 2.35"}, "bader_charges_e": {"O101": -1.38, "Mo127": 1.45}, "gap_eV": {"r²SCAN+rVV10": 2.68, "HSE06-D3(BJ)": 3.4}, "dipole_e_Å": -0.99}], "positions_Å": {"the reaction's top": "Al84 8.01 10.48 15.63; O101 8.33 9.20 16.82; H102 7.55 9.00 17.35; Mo127 9.85 8.84 19.08; C128 7.62 7.29 18.74; O129 7.26 6.28 19.11; C130 10.67 7.05 18.51; O131 11.07 6.00 18.25; C132 9.23 7.92 20.79; O133 9.02 7.47 21.82; C134 10.88 10.01 17.74; O135 11.53 10.72 17.12; C136 8.82 10.49 19.72; O137 8.21 11.38 20.10; C138 11.37 9.23 20.23; O139 12.25 9.48 20.92"}}, {"sort": "an attack at a lone pair of the inhibitor's N", "equation": "[C₂H₂N₃]* + Mo(CO)₆ → [C₂H₂N₃]Mo(CO)₅* + CO", "outcome": "DFT converged a saddle. On the way in between the inhibitors, the potential found no hump that lay above both its own top of the reaction and a level 1.1 eV under the gas.", "doubts": ["Some of these results are doubtful; see the notes after them."], "values": [{"quantity": "energy of the saddle, from the layer and the gas apart", "eV": {"r²SCAN+rVV10": 0.9, "HSE06-D3(BJ)": 0.92, "optB88-vdW": 0.77, "rev-vdW-DF2": 0.99, "ωB97M-V": 0.87}, "agreement": "The slab's 5 methods with dispersion agree on the sign, and span 0.22 eV, or 24% of r²SCAN+rVV10's value."}, {"quantity": "barrier, from the bound precursor to the saddle", "eV": {"r²SCAN+rVV10": 1.69, "HSE06-D3(BJ)": 1.78, "optB88-vdW": 1.72, "rev-vdW-DF2": 1.63, "ωB97M-V": 1.75}, "agreement": "The slab's 5 methods with dispersion span 0.15 eV, or 9% of r²SCAN+rVV10's value."}, {"quantity": "reaction energy with all the products on the surface, from the layer and the gas apart", "eV": {"r²SCAN+rVV10": 0.2, "HSE06-D3(BJ)": 0.16, "optB88-vdW": 0.06, "rev-vdW-DF2": 0.3, "ωB97M-V": 0.07}, "agreement": "The slab's 5 methods with dispersion agree on the sign, and span 0.24 eV, or 120% of r²SCAN+rVV10's value."}, {"quantity": "reaction energy with its last product in the gas, from the layer and the gas apart", "eV": {"r²SCAN+rVV10": 0.41, "HSE06-D3(BJ)": 0.38, "optB88-vdW": 0.31, "rev-vdW-DF2": 0.48, "ωB97M-V": 0.28}, "agreement": "The slab's 5 methods with dispersion agree on the sign, and span 0.20 eV, or 49% of r²SCAN+rVV10's value."}], "states": [{"state": "the reaction's top", "energy_eV": 0.9, "lengths_Å": {"Mo127–N107": 2.82, "Mo127–C128": 2.77}, "height_of_its_Mo_above_the_undisturbed_layer's_highest_heavy_atom_Å": 2.1, "bonded_neighbours_Å": {"N107": "C106 1.33, C108 1.34", "Mo127": "C138 1.94, C130 2.04, C134 2.04, C132 2.05, C136 2.06", "C128": "O129 1.13"}, "bader_charges_e": {"N107": -1.21, "Mo127": 1.45, "C128": 1.12}, "gap_eV": {"r²SCAN+rVV10": 2.54, "HSE06-D3(BJ)": 3.25}, "dipole_e_Å": -0.94}, {"state": "the products on the surface", "energy_eV": 0.2, "lengths_Å": {"Mo127–N107": 2.28, "Mo127–C128": 4.47}, "height_of_its_Mo_above_the_undisturbed_layer's_highest_heavy_atom_Å": 1.7, "bonded_neighbours_Å": {"N107": "C106 1.34, C108 1.34, Mo127 2.28", "Mo127": "C138 1.98, C132 2.04, C130 2.04, C134 2.05, C136 2.06, N107 2.28", "C128": "O129 1.13"}, "bader_charges_e": {"N107": -1.27, "Mo127": 1.46, "C128": 1.2}, "gap_eV": {"r²SCAN+rVV10": 2.75, "HSE06-D3(BJ)": 3.3}, "dipole_e_Å": -1.11}, {"state": "the surface without what leaves", "energy_eV": 0.41, "lengths_Å": {"Mo127–N107": 2.28}, "height_of_its_Mo_above_the_undisturbed_layer's_highest_heavy_atom_Å": 1.7, "bonded_neighbours_Å": {"N107": "C106 1.34, C108 1.34, Mo127 2.28", "Mo127": "C138 1.98, C130 2.03, C132 2.03, C134 2.05, C136 2.06, N107 2.28"}, "bader_charges_e": {"N107": -1.26, "Mo127": 1.46}, "gap_eV": {"r²SCAN+rVV10": 2.74, "HSE06-D3(BJ)": 3.3}, "dipole_e_Å": -1.11}], "notes_on_the_results": {"doubts": ["Its saddle wasn't followed down to the reactants and the products."]}}], "rates": {"celsius": [150, 250, 350], "gas_pressure_Pa": 10, "log10_collisions_with_a_site_per_second": [4.2, 4.2, 4.1], "the_whole_molecule": {"vibrations": "estimated", "entropy_of_adsorption_J_per_mol_K_at_250_C_and_1_bar": -162, "desorption": {"log10_prefactor_per_second_at_250_C": 16.4, "arrhenius_activation_energy_eV_at_250_C": {"r²SCAN+rVV10": 0.68, "rev-vdW-DF2": 0.53, "optB88-vdW": 0.84, "HSE06-D3(BJ)": 0.74, "ωB97M-V": 0.76}, "log10_rate_constant_per_second": {"r²SCAN+rVV10": [8.4, 9.9, 10.9], "rev-vdW-DF2": [10.1, 11.4, 12.1], "optB88-vdW": [6.4, 8.4, 9.7], "HSE06-D3(BJ)": [7.6, 9.3, 10.4], "ωB97M-V": [7.3, 9.1, 10.3], "spread": [3.7, 3.0, 2.4]}}, "log10_share_of_sites_taken_if_it_did_not_react": {"r²SCAN+rVV10": [-4.2, -5.8, -6.8], "rev-vdW-DF2": [-5.9, -7.2, -8.0], "optB88-vdW": [-2.3, -4.2, -5.5], "HSE06-D3(BJ)": [-3.4, -5.1, -6.3], "ωB97M-V": [-3.1, -4.9, -6.1], "spread": [3.6, 3.0, 2.5]}}, "reactions": [{"equation": "Mo(CO)₆ → Mo(CO)₅* + CO", "vibrations": "calculated and estimated", "over_its_transition_state_from_the_bound_molecule": {"log10_prefactor_per_second_at_250_C": 11.9, "arrhenius_activation_energy_eV_at_250_C": {"r²SCAN+rVV10": 1.52, "rev-vdW-DF2": 1.51, "optB88-vdW": 1.44, "HSE06-D3(BJ)": 1.58, "ωB97M-V": 1.58}, "log10_rate_constant_per_second": {"r²SCAN+rVV10": [-6.1, -2.7, -0.3], "rev-vdW-DF2": [-6.1, -2.6, -0.3], "optB88-vdW": [-5.2, -1.9, 0.3], "HSE06-D3(BJ)": [-6.9, -3.3, -0.8], "ωB97M-V": [-6.8, -3.3, -0.8], "spread": [1.7, 1.4, 1.1]}}, "log10_reverse_rate_constant_per_second": {"r²SCAN+rVV10": [7.2, 8.2, 8.9], "rev-vdW-DF2": [8.2, 9.0, 9.6], "optB88-vdW": [7.7, 8.7, 9.3], "HSE06-D3(BJ)": [6.9, 8.0, 8.7], "ωB97M-V": [5.4, 6.8, 7.7], "spread": [2.8, 2.2, 1.9]}, "desorption_of_its_by_product": {"log10_rate_constant_per_second": {"r²SCAN+rVV10": [12.6, "at once", "at once"], "rev-vdW-DF2": ["at once", "at once", "at once"], "optB88-vdW": [12.2, 12.8, "at once"], "HSE06-D3(BJ)": ["at once", "at once", "at once"], "ωB97M-V": [12.7, "at once", "at once"]}}, "log10_chance_that_a_colliding_molecule_reacts_before_it_leaves": {"r²SCAN+rVV10": [-14.5, -12.6, -11.3], "rev-vdW-DF2": [-16.2, -14.0, -12.5], "optB88-vdW": [-11.6, -10.3, -9.3], "HSE06-D3(BJ)": [-14.4, -12.5, -11.2], "ωB97M-V": [-14.2, -12.4, -11.1], "spread": [4.6, 3.7, 3.2]}, "log10_rate_per_site_per_second_if_it_were_the_only_reaction": {"r²SCAN+rVV10": [-10.3, -8.4, -7.2], "rev-vdW-DF2": [-12.0, -9.8, -8.3], "optB88-vdW": [-7.4, -6.1, -5.2], "HSE06-D3(BJ)": [-10.2, -8.4, -7.1], "ωB97M-V": [-10.0, -8.2, -7.0], "spread": [4.6, 3.7, 3.1]}}, {"equation": "[C₂H₂N₃]* + Mo(CO)₆ → [C₂H₂N₃]Mo(CO)₅* + CO, where the inhibitor's group is in square brackets", "vibrations": "calculated and estimated", "over_its_transition_state_from_the_bound_molecule": {"log10_prefactor_per_second_at_250_C": 12.8, "log10_rate_constant_per_second": {"r²SCAN+rVV10": [-7.1, -3.3, -0.7], "rev-vdW-DF2": [-6.4, -2.7, -0.2], "optB88-vdW": [-7.4, -3.5, -0.9], "HSE06-D3(BJ)": [-8.1, -4.1, -1.4], "ωB97M-V": [-7.8, -3.8, -1.2], "spread": [1.7, 1.4, 1.2]}}, "log10_rate_per_site_per_second_if_it_were_the_only_reaction": {"r²SCAN+rVV10": [-11.2, -9.0, -7.5], "rev-vdW-DF2": [-12.3, -9.9, -8.3], "optB88-vdW": [-9.7, -7.8, -6.5], "HSE06-D3(BJ)": [-11.5, -9.3, -7.7], "ωB97M-V": [-10.9, -8.8, -7.3], "spread": [2.6, 2.1, 1.8]}}]}}, "on_the_layer_with_one_molecule_missing": {"the_layer_alone": {"room_above_the_roomiest_site_Å": 4.8, "gap_eV": {"r²SCAN+rVV10": 4.67, "HSE06-D3(BJ)": 5.72}, "band_edges_from_the_vacuum_eV": {"r²SCAN+rVV10": {"highest_filled": -6.79, "lowest_empty": -2.13}, "HSE06-D3(BJ)": {"highest_filled": -7.61, "lowest_empty": -1.89}}, "dipole_e_Å": -0.25}, "binding": {"value": {"quantity": "adsorption energy of the whole precursor, which is negative where it binds", "eV": {"r²SCAN+rVV10": -0.65, "HSE06-D3(BJ)": -0.67, "optB88-vdW": -0.76, "rev-vdW-DF2": -0.47, "ωB97M-V": -0.68}, "agreement": "The slab's 5 methods with dispersion agree on the sign, and span 0.29 eV, or 45% of r²SCAN+rVV10's value."}, "held_by": "no bond or hydrogen bond, going by distances", "shortest_distances_Å": {"its O to the face's H": 2.36}, "height_of_its_Mo_above_the_undisturbed_layer's_highest_heavy_atom_Å": 0.9, "bader_charge_of_the_bound_molecule_e": -0.04}, "reactions": [{"sort": "loss of its CO to the gas", "equation": "Mo(CO)₆ → Mo(CO)₅* + CO", "outcome": "DFT converged a saddle, which in the learned potential leads from the whole precursor to the products. On the way in between the inhibitors, the potential found no hump that lay above both its own top of the reaction and a level 1.1 eV under the gas.", "values": [{"quantity": "energy of the saddle, from the layer and the gas apart", "eV": {"r²SCAN+rVV10": 0.61, "HSE06-D3(BJ)": 0.65, "optB88-vdW": 0.44, "rev-vdW-DF2": 0.77, "ωB97M-V": 0.65}, "agreement": "The slab's 5 methods with dispersion agree on the sign, and span 0.33 eV, or 54% of r²SCAN+rVV10's value."}, {"quantity": "barrier, from the bound precursor to the saddle", "eV": {"r²SCAN+rVV10": 1.27, "HSE06-D3(BJ)": 1.31, "optB88-vdW": 1.2, "rev-vdW-DF2": 1.24, "ωB97M-V": 1.33}, "agreement": "The slab's 5 methods with dispersion span 0.13 eV, or 10% of r²SCAN+rVV10's value."}, {"quantity": "reaction energy with all the products on the surface, from the layer and the gas apart", "eV": {"r²SCAN+rVV10": 0.03, "HSE06-D3(BJ)": 0.02, "optB88-vdW": -0.12, "rev-vdW-DF2": 0.27, "ωB97M-V": -0.07}, "agreement": "The slab's 5 methods with dispersion disagree on the sign, and span 0.39 eV."}, {"quantity": "reaction energy with its last product in the gas, from the layer and the gas apart", "eV": {"r²SCAN+rVV10": 0.32, "HSE06-D3(BJ)": 0.33, "optB88-vdW": 0.23, "rev-vdW-DF2": 0.52, "ωB97M-V": 0.23}, "agreement": "The slab's 5 methods with dispersion agree on the sign, and span 0.29 eV, or 91% of r²SCAN+rVV10's value."}], "states": [{"state": "the reaction's top", "energy_eV": 0.61, "lengths_Å": {"Mo122–O105": 2.71, "Mo122–C127": 2.71}, "height_of_its_Mo_above_the_undisturbed_layer's_highest_heavy_atom_Å": 0.0, "bonded_neighbours_Å": {"O105": "H106 0.96, Al73 1.84", "Mo122": "C129 1.93, C123 2.03, C131 2.05, C133 2.06, C125 2.06", "C127": "O128 1.13"}, "bader_charges_e": {"O105": -1.39, "Mo122": 1.47, "C127": 1.07}, "gap_eV": {"r²SCAN+rVV10": 2.53, "HSE06-D3(BJ)": 3.23}, "dipole_e_Å": -0.63}, {"state": "the products on the surface", "energy_eV": 0.03, "lengths_Å": {"Mo122–O105": 2.29, "Mo122–C127": 4.26}, "height_of_its_Mo_above_the_undisturbed_layer's_highest_heavy_atom_Å": -0.3, "bonded_neighbours_Å": {"O105": "H106 0.96, Al73 1.88, Mo122 2.29", "Mo122": "C129 1.97, C133 2.02, C125 2.04, C131 2.04, C123 2.05, O105 2.29", "C127": "O128 1.13"}, "bader_charges_e": {"O105": -1.37, "Mo122": 1.48, "C127": 1.22}, "gap_eV": {"r²SCAN+rVV10": 2.58, "HSE06-D3(BJ)": 3.31}, "dipole_e_Å": -0.78}, {"state": "the surface without what leaves", "energy_eV": 0.32, "lengths_Å": {"Mo122–O105": 2.29}, "height_of_its_Mo_above_the_undisturbed_layer's_highest_heavy_atom_Å": -0.4, "bonded_neighbours_Å": {"O105": "H106 0.96, Al73 1.88, Mo122 2.29", "Mo122": "C129 1.97, C133 2.02, C131 2.04, C125 2.04, C123 2.05, O105 2.29"}, "bader_charges_e": {"O105": -1.37, "Mo122": 1.48}, "gap_eV": {"r²SCAN+rVV10": 2.59, "HSE06-D3(BJ)": 3.31}, "dipole_e_Å": -0.78}], "positions_Å": {"the reaction's top": "Al73 2.91 8.36 14.93; O105 3.23 8.48 16.74; H106 3.65 7.71 17.12; Mo122 1.78 8.88 18.99; C123 1.97 8.06 20.84; O124 1.98 7.71 21.93; C125 0.58 7.27 18.55; O126 -0.05 6.32 18.47; C127 3.64 6.92 19.09; O128 3.99 6.09 19.78; C129 0.25 9.76 19.79; O130 -0.71 10.27 20.19; C131 3.07 10.33 19.66; O132 3.78 11.11 20.09; C133 1.43 10.15 17.40; O134 1.32 10.95 16.60"}}, {"sort": "an attack at a lone pair of the inhibitor's N", "equation": "[C₂H₂N₃]* + Mo(CO)₆ → [C₂H₂N₃]Mo(CO)₅* + CO"}], "rates": {"celsius": [150, 250, 350], "gas_pressure_Pa": 10, "log10_collisions_with_a_site_per_second": [4.2, 4.2, 4.1], "the_whole_molecule": {"vibrations": "estimated", "entropy_of_adsorption_J_per_mol_K_at_250_C_and_1_bar": -162, "desorption": {"log10_prefactor_per_second_at_250_C": 16.4, "arrhenius_activation_energy_eV_at_250_C": {"r²SCAN+rVV10": 0.54, "rev-vdW-DF2": 0.36, "optB88-vdW": 0.64, "HSE06-D3(BJ)": 0.56, "ωB97M-V": 0.57}, "log10_rate_constant_per_second": {"r²SCAN+rVV10": [9.9, 11.2, 12.0], "rev-vdW-DF2": [12.1, 13.0, "at once"], "optB88-vdW": [8.7, 10.2, 11.2], "HSE06-D3(BJ)": [9.8, 11.1, 11.9], "ωB97M-V": [9.6, 10.9, 11.8], "spread": [3.4, 2.8, null]}}, "log10_share_of_sites_taken_if_it_did_not_react": {"r²SCAN+rVV10": [-5.8, -7.1, -7.9], "rev-vdW-DF2": [-7.9, -8.8, -9.4], "optB88-vdW": [-4.5, -6.1, -7.1], "HSE06-D3(BJ)": [-5.6, -6.9, -7.8], "ωB97M-V": [-5.4, -6.8, -7.7], "spread": [3.4, 2.7, 2.3]}}, "reactions": [{"equation": "Mo(CO)₆ → Mo(CO)₅* + CO", "vibrations": "calculated and estimated", "over_its_transition_state_from_the_bound_molecule": {"log10_prefactor_per_second_at_250_C": 12.3, "arrhenius_activation_energy_eV_at_250_C": {"r²SCAN+rVV10": 1.24, "rev-vdW-DF2": 1.22, "optB88-vdW": 1.17, "HSE06-D3(BJ)": 1.29, "ωB97M-V": 1.31}, "log10_rate_constant_per_second": {"r²SCAN+rVV10": [-2.5, 0.3, 2.3], "rev-vdW-DF2": [-2.2, 0.6, 2.5], "optB88-vdW": [-1.7, 1.0, 2.8], "HSE06-D3(BJ)": [-3.0, -0.1, 1.9], "ωB97M-V": [-3.3, -0.3, 1.7], "spread": [1.6, 1.3, 1.1]}}, "log10_reverse_rate_constant_per_second": {"r²SCAN+rVV10": [5.5, 6.8, 7.7], "rev-vdW-DF2": [6.5, 7.6, 8.4], "optB88-vdW": [5.8, 7.1, 7.9], "HSE06-D3(BJ)": [5.0, 6.4, 7.4], "ωB97M-V": [4.0, 5.6, 6.7], "spread": [2.5, 2.0, 1.7]}, "desorption_of_its_by_product": {"log10_prefactor_per_second_at_250_C": 14.6, "arrhenius_activation_energy_eV_at_250_C": {"r²SCAN+rVV10": 0.19, "optB88-vdW": 0.25, "HSE06-D3(BJ)": 0.22, "ωB97M-V": 0.2}, "log10_rate_constant_per_second": {"r²SCAN+rVV10": [12.2, 12.7, 13.0], "rev-vdW-DF2": [12.7, "at once", "at once"], "optB88-vdW": [11.5, 12.1, 12.5], "HSE06-D3(BJ)": [12.0, 12.5, 12.8], "ωB97M-V": [12.2, 12.6, 12.9], "spread": [1.2, null, null]}}, "log10_chance_that_a_colliding_molecule_reacts_before_it_leaves": {"r²SCAN+rVV10": [-12.4, -10.9, -9.8], "rev-vdW-DF2": [-14.3, -12.4, -11.0], "optB88-vdW": [-10.4, -9.2, -8.4], "HSE06-D3(BJ)": [-12.8, -11.2, -10.0], "ωB97M-V": [-12.8, -11.2, -10.0], "spread": [3.9, 3.2, 2.6]}, "log10_rate_per_site_per_second_if_it_were_the_only_reaction": {"r²SCAN+rVV10": [-8.2, -6.7, -5.7], "rev-vdW-DF2": [-10.1, -8.2, -6.9], "optB88-vdW": [-6.2, -5.0, -4.3], "HSE06-D3(BJ)": [-8.6, -7.0, -5.9], "ωB97M-V": [-8.6, -7.0, -5.9], "spread": [3.9, 3.2, 2.6]}}, {"equation": "[C₂H₂N₃]* + Mo(CO)₆ → [C₂H₂N₃]Mo(CO)₅* + CO, where the inhibitor's group is in square brackets", "vibrations": "calculated and estimated", "over_its_transition_state_from_the_bound_molecule": {"log10_prefactor_per_second_at_250_C": 12.9, "log10_rate_constant_per_second": {"r²SCAN+rVV10": [-3.5, -0.3, 1.8], "rev-vdW-DF2": [-2.8, 0.2, 2.3], "optB88-vdW": [-3.8, -0.6, 1.5], "HSE06-D3(BJ)": [-3.9, -0.7, 1.5], "ωB97M-V": [-4.4, -1.1, 1.2], "spread": [1.6, 1.3, 1.1]}}, "log10_rate_per_site_per_second_if_it_were_the_only_reaction": {"r²SCAN+rVV10": [-9.2, -7.4, -6.1], "rev-vdW-DF2": [-10.7, -8.6, -7.1], "optB88-vdW": [-8.3, -6.7, -5.5], "HSE06-D3(BJ)": [-9.5, -7.6, -6.3], "ωB97M-V": [-9.8, -7.9, -6.5], "spread": [2.4, 1.9, 1.6]}}]}}, "run_times": ["annealing of the layer with the learned potential PET-MAD and D3(BJ), 2 runs (121 to 126 atoms): 228 to 253 s each on 16 vCPUs (Intel Xeon).", "search for the precursor's poses on the layer with the learned potential PET-MAD and D3(BJ), 2 runs (134 to 139 atoms): 579 to 1,300 s each on 16 vCPUs (AMD EPYC).", "search for the precursor's reaction in the layer with the learned potential PET-MAD and D3(BJ), 4 runs (134 to 139 atoms): 1,550 to 2,522 s each on 16 vCPUs (AMD EPYC, Intel Xeon).", "r²SCAN+rVV10 relaxation of a molecule in the DFT code, with the learned potential PET-MAD choosing the steps, 2 runs (2 to 13 atoms): 14 to 85 s each on 8 vCPUs (AMD EPYC).", "r²SCAN+rVV10 single point of a molecule in the DFT code, with a search for lower electronic states, 2 runs (2 to 13 atoms): 18 to 46 s each on 8 vCPUs (AMD EPYC).", "r²SCAN+rVV10 relaxation, with the learned potential PET-MAD choosing the steps, 16 runs (121 to 139 atoms): 23 to 221 s each on 16 vCPUs (AMD EPYC, Intel Xeon).", "anneals by molecular dynamics, and relaxations with a learned potential, and not DFT, 6 runs (134 to 139 atoms): 141 to 195 s each on one shared H100.", "r²SCAN+rVV10 single point, with a search for lower electronic states, 16 runs (121 to 139 atoms): 44 to 408 s each on 16 vCPUs (AMD EPYC, Intel Xeon).", "r²SCAN+rVV10 search for a saddle in the DFT code, with the learned potential PET-MAD choosing the steps, 6 runs (134 to 139 atoms): 183 to 1,358 s each on 16 vCPUs (AMD EPYC, Intel Xeon).", "rev-vdW-DF2 single point, with a search for lower electronic states, 2 runs (121 to 126 atoms): 37 to 98 s each on 16 vCPUs (AMD EPYC, Intel Xeon).", "optB88-vdW single point, with a search for lower electronic states, 2 runs (121 to 126 atoms): 45 to 46 s each on 16 vCPUs (AMD EPYC).", "HSE06-D3(BJ) single point, with a search for lower electronic states, 2 runs (121 to 126 atoms): 419 to 470 s each on 16 vCPUs (Intel Xeon).", "ωB97M-V single point, with a search for lower electronic states, 2 runs (121 to 126 atoms): 441 to 461 s each on 16 vCPUs (AMD EPYC).", "rev-vdW-DF2 single point of a molecule in the DFT code, with a search for lower electronic states, 2 runs (2 to 13 atoms): 12 to 25 s each on 8 vCPUs (AMD EPYC).", "optB88-vdW single point of a molecule in the DFT code, with a search for lower electronic states, 2 runs (2 to 13 atoms): 10 to 25 s each on 8 vCPUs (AMD EPYC).", "HSE06-D3(BJ) single point of a molecule in the DFT code, with a search for lower electronic states (13 atoms): 9 s on one H200.", "ωB97M-V single point of a molecule in the DFT code, with a search for lower electronic states (13 atoms): 17 s on one H200.", "HSE06-D3(BJ) single point of a molecule in the DFT code, with a search for lower electronic states (2 atoms): 11 s on 8 vCPUs (AMD EPYC).", "ωB97M-V single point of a molecule in the DFT code, with a search for lower electronic states (2 atoms): 28 s on 8 vCPUs (AMD EPYC).", "rev-vdW-DF2 single points on 7 structures in the DFT code, with a search for lower electronic states, 2 runs (134 to 139 atoms): 401 to 456 s each on 16 vCPUs (AMD EPYC, Intel Xeon).", "optB88-vdW single points on 7 structures in the DFT code, with a search for lower electronic states, 2 runs (134 to 139 atoms): 328 to 354 s each on 16 vCPUs (AMD EPYC).", "HSE06-D3(BJ) single points on 7 structures in the DFT code, with a search for lower electronic states, 2 runs (134 to 139 atoms): 3,320 to 3,936 s each on 16 vCPUs (Intel Xeon).", "ωB97M-V single points on 7 structures in the DFT code, with a search for lower electronic states, 2 runs (134 to 139 atoms): 13,287 to 17,314 s each on 16 vCPUs (Intel Xeon).", "r²SCAN+rVV10 force constants by finite differences in the DFT code, 10 runs (121 to 139 atoms): 112 to 2,999 s each on 16 vCPUs (AMD EPYC, Intel Xeon).", "r²SCAN+rVV10 force constants by finite differences in the DFT code (13 atoms): 432 s on 8 vCPUs (AMD EPYC)."]}